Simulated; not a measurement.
{"formula": "Na2Ni3O6", "space_group": "P-1", "property": "relaxed structure and formation energy", "method": {"name": "r²SCAN+U (U = 2.4 eV on Ni)", "program": "dft", "known_error": "On oxides and halides with a U in our tests, it missed measured formation enthalpies by 0.03 eV per atom and volumes by 1% on average. Its competing phases and elements may have used any of our builds. Put on one zero, their energies agreed within 0.13 meV per atom in nine of ten, but about one magnetic run in fifty ended in another state."}, "notes": ["A learned potential took the relaxation's first steps, and DFT finished it. No distortion of lower symmetry was looked for, except any that an order of spins or orbitals brings, so the crystal may be unstable against one.", "The hull is built from a list of measured and predicted phases of these elements, in the same method. Most of those were relaxed by a learned potential and then loosely by DFT, which in a few left the potential's cell as it was.", "The energies of the metals with a U, and of O₂, F₂ and Cl₂, each have a shift that is fitted to measured formation enthalpies.", "A label such as Ni1 counts that element's sites, in the structure's order.", "The formation energy is relative to bcc Na, Ni's fitted energy and O₂'s fitted energy.", "r²SCAN+U can choose the wrong magnetic order, or give one to a crystal that really has none."], "caution": "Some of these results are doubtful; see the notes after them.", "structure": {"cell": {"a": 4.904, "b": 4.908, "c": 5.603, "alpha": 81.61, "beta": 73.6, "gamma": 62.41}, "sites": [["Na", "2i", 0.1683, 0.6719, 0.5015], ["Ni", "1a", 0, 0, 0], ["Ni", "2i", 0.3349, 0.3325, 0.9996], ["O", "2i", 0.0604, 0.3353, 0.8159], ["O", "2i", 0.2637, 0.0068, 0.1828], ["O", "2i", 0.4135, 0.6449, 0.8105]], "relaxed_in": "r²SCAN+U (U = 2.4 eV on Ni)", "before_relaxation": {"source": "a calculated one from the Alexandria database", "space_group": "P-1", "cell": {"a": 4.96, "b": 4.971, "c": 5.671, "alpha": 81.61, "beta": 73.63, "gamma": 62.39}, "sites": [["Na", "2i", 0.1695, 0.6716, 0.5008], ["Ni", "1a", 0, 0, 0], ["Ni", "2i", 0.3341, 0.3327, 0.9999], ["O", "2i", 0.0639, 0.3328, 0.8143], ["O", "2i", 0.2605, 0.009, 0.1837], ["O", "2i", 0.4129, 0.6459, 0.8112]]}}, "values": {"formation_energy_eV_per_atom": -1.209, "energy_above_hull_meV_per_atom": 21, "band_gap_eV": 0.0, "states_at_fermi_level_per_eV_per_atom": 0.27, "unenhanced_sommerfeld_coefficient_mJ_per_K2_per_mol_of_atoms": 0.63, "density_g_per_cm3": 4.61, "volume_Å3_per_atom": 10.42, "magnetic_order": "ferromagnetic", "kind_of_order_is_decided_in_this_method": false, "net_moment_μB_per_formula_unit": 2.0, "dimensions_of_bonding": 3, "is_polar": false, "nearest_neighbours_Å": {"Ni–O": 1.86, "Na–O": 2.33}, "neighbours": {"Na": "6 O at 2.33 to 2.39 Å", "Ni1": "6 O (2 at 1.88, 2 at 1.91 and 2 at 2.08 Å) [NiO₆ octahedron, uneven bonds, angles 82 to 98°]", "Ni2": "6 O at 1.86 to 2.00 Å [NiO₆ octahedron, angles 83 to 98°]", "O1": "3 Ni (2 at 1.91 and 1 at 1.98 Å) and 2 Na at 2.35 and 2.37 Å", "O2": "3 Ni (1 at 1.88, 1 at 1.89 and 1 at 2.00 Å) and 2 Na at 2.34 and 2.39 Å", "O3": "3 Ni (1 at 1.86, 1 at 1.89 and 1 at 2.08 Å) and 2 Na at 2.33 and 2.34 Å"}, "shortest_distances_of_other_pairs_Å": {"Ni–Ni": 2.79, "Na–Na": 2.86, "Na–Ni": 3.14}, "lowest_mixture_of_other_formulas": [{"formula": "NaNi2O4", "space_group": "P2_1/m", "share_of_atoms": 0.636, "formation_energy_eV_per_atom": -1.155, "structure_is_from": "our own calculations"}, {"formula": "NaNiO2", "space_group": "C2/m", "share_of_atoms": 0.364, "formation_energy_eV_per_atom": -1.359, "structure_is_from": "the Materials Project"}], "energy_above_that_mixture_meV_per_atom": 21}, "notes_on_the_results": {"notes": ["The states at the Fermi level are averaged over about 0.1 eV. Its bands overlap so little that this average may be what gives it most of them, so they and the Sommerfeld coefficient are only rough.", "Through its 6 O, Na shares edges with 3 Na and 6 Ni, and corners with 6 Ni. Through its 6 O, each Ni shares edges with 4 Na and 6 Ni, and corners with 4 Na.", "Another structure of this formula, one built by analogy with a form of Li₂Ni₃O₆, in space group C2/m, lies 21 meV per atom below the crystal. That structure has a formation energy of −1.230 eV per atom and 10.4 Å³ per atom, and is listed with 11 atoms in its primitive cell. On its own mesh of k-points, that structure's gap is 0.9 eV in r²SCAN+U (a full calculation may find another magnetic order, and a gap that differs by about 1 eV).", "The magnetic order is undecided, since the lowest states are too close to rank with confidence.", "Occupations of the d shells' natural orbitals, out of 1 for each spin, with U = 2.4 eV on Ni: Ni1, majority 1.00, 0.99 × 2, 0.98, 0.60 and minority 1.00 × 3, 0.37, 0.25; Ni2, majority 1.00, 0.99 × 2, 0.85, 0.60 and minority 1.00 × 3, 0.40, 0.32.", "The electrons with a U may settle in several states, and this is the lowest that a search found in this cell.", "It has no gap, as the valence and conduction bands overlap, by at least 0.09 eV.", "The crystal comes out as a metal with its U, which suits insulators: a U favours moments, and an order of charges or orbitals that would open a gap can be missed."]}, "run_times": {"relaxation_and_ground_state": ["The learned potential PET-OMat, first guess at the structure, which DFT may not use (11 atoms): 8 s on 4 vCPUs (AMD EPYC).", "r²SCAN+U single point, 14 runs (11 atoms): from 15 s (48 k-points, spin-polarised, light settings) to 43 s (80 k-points, spin-polarised) on 4 vCPUs (Intel Xeon), summing to 6.3 min.", "r²SCAN+U single point, 30 runs (spin-polarised): from 7 s (11 atoms, 280 k-points, light settings) to 2.1 min (22 atoms, 400 k-points) on 16 vCPUs, summing to 15 min.", "r²SCAN+U search for the lowest filling of the orbitals, 3 runs (11 atoms, 3×3×3 k-mesh, spin-polarised, light settings): 21 to 93 s each on 4 vCPUs (Intel Xeon), summing to 2.7 min.", "r²SCAN+U relaxation, 5 runs (spin-polarised): from 27 s (11 atoms, 384 k-points, 9 steps) to 4.1 min (22 atoms, 400 k-points, 9 steps) on 16 vCPUs, summing to 7.9 min.", "r²SCAN+U single point (11 atoms, 48 k-points, spin-polarised, light settings): 42 s on 4 vCPUs (Intel Xeon).", "r²SCAN+U single point with band energies, 6 runs (11 atoms, 800 k-points, spin-polarised): from 40 s (bands at 30 k-points) to 89 s (bands at 525 k-points) on 16 vCPUs (Intel Xeon), summing to 5.6 min.", "Together these used 8.2 vCPU-hours."]}}